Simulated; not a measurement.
{"title": "an adsorbed Ni atom taking Br from the terrace, and leaving as NiBr, on NiAl(110) with 1 Br on the cell's terrace", "sort": "a metal adatom's uptake of a ligand, and its desorption", "process": "chemical etching, by neutral molecules or atoms in a vacuum, with no ions, light or solvent", "equation": "*Ni + *Br → NiBr(g)", "notation": "A star marks an atom or group that is bound to the metal, and (g) one molecule in the gas. The adatom is written with every ligand that touches it, whether or not that also touches the terrace.", "surface": "NiAl(110), with one Ni adatom as *Ni, and 1 further Br on the terrace in each cell (1.1 per nm²). A learned potential relaxed 240 arrangements, and DFT 3 of the lowest that have just those ligands on the adatom, a further Br near it and a whole terrace. The lowest that kept those ligands and the terrace in DFT is used, and another form may be lower.", "series": [{"series": "A metal's adatom takes a ligand from the terrace and desorbs (the element that it takes: Br; the atoms of that element that it already has: 0; its other ligands, which are O atoms: 0; the atoms of that element on the cell's terrace: 1)", "what_changes": "the metal and its face", "here": "Ni on NiAl(110)"}, {"series": "A metal's adatom takes a ligand from the terrace and desorbs (the metal and its face: Ni on NiAl(110); the atoms of that element that it already has: 0; its other ligands, which are O atoms: 0; the atoms of that element on the cell's terrace: 1)", "what_changes": "the element that it takes", "here": "Br"}, {"series": "A metal's adatom takes a ligand from the terrace and desorbs (the metal and its face: Ni on NiAl(110); the element that it takes: Br; its other ligands, which are O atoms: 0; the atoms of that element on the cell's terrace: 1)", "what_changes": "the atoms of that element that it already has", "here": 0}], "method": {"slab": "The slab was cut from the bulk crystal, with 4 atomic layers. The lowest 2 are held at the bulk's places. For this record DFT relaxed all but the 32 held atoms of the slab's 66 (Al₃₂Ni₃₃Br), in a periodic cell of 11.43 by 9.90 Å at 125° (0.92 nm²) that is 22.5 Å high.", "dft": "Plane-wave PAW DFT, with a cutoff of 510 eV (around which the plane waves fade out), a 3×3 mesh of k-points centred on Γ, Gaussian smearing of 0.2 eV and a dipole correction. Each gas is one molecule in a box, at the same cutoff. Structures were converged on r²SCAN+rVV10's own forces, to 0.03 eV/Å unless a doubt says otherwise, by our optimiser, in which a learned potential only chooses the next point. Each energy is then a single point with a search for lower electronic states, magnetic ones included. The values in rev-vdW-DF2 and RPBE are such single points on r²SCAN+rVV10's structures, and not those methods' own minima or saddles. RPBE has no dispersion term, so can put a state that dispersion binds, as it does a large adsorbed molecule, far too high.", "search": "Paths were searched with the potential PET-MAD (PET-MAD-S 1.6, learned from r²SCAN without spin), with D3(BJ) added. From 2 choices of reacting atoms it relaxed 95 poses with the bonds half made, tried to climb from 1 of them to saddles, and drove the bonds from 10 other starts, and found 11 paths, repeats included. The choices were of these sorts: with Br pulled along the terrace; with Br pulled off the terrace. 5 of the lowest paths were then tried in DFT. The record gives the lowest, preferring those without side reactions. Each saddle has a negative curvature in DFT, and was followed down on both sides. A lower path, or another reaction altogether, may exist. Beside those counts, a second search from 21 new starts, with another learned potential, offered DFT two further paths. The path that is given came from it.", "zero_point_terms": "They are harmonic, from the vibrations of 16 atoms at and around the reacting bonds, with all the others held.", "warnings": "The optimiser's points go through the program's interface for dynamics, which can warn of a trajectory's energy whenever the search jumps to an unrelated structure. A real change of electronic state at a given structure shows against its single point, and is then listed as a doubt."}, "known_errors": ["This sort of step hasn't been checked against measurements. In a related check of 14 measured bonds of H, O, Cl and I atoms to metals, r²SCAN+rVV10 overbound by a mean 12% (28% in the four with a halogen), where RPBE erred by 5%.", "In 25 such steps whose site and path were searched again, from other seeds and harder, the barrier moved by a mean 0.09 eV (16%). It fell by 0.1 to 0.2 eV in four, and rose by 0.1 to 0.5 eV in six. ", "Energies are electronic ones, extrapolated to no smearing, with no zero-point, thermal or entropy terms and no spin–orbit coupling. They hold for this slab and coverage, and the slab's size wasn't varied for this case.", "The adatom stands for one that a step edge, an ion or earlier etching has supplied, and the cost of making it isn't included. Real metals often etch through a thicker reacted layer, or as dimers and trimers, which weren't calculated."], "doubts": ["The leaving molecule has an open shell, for which semilocal DFT without spin–orbit coupling is less sure. That bears only on the energies to the gas.", "Some of these results are doubtful; see the notes after them."], "reacting_bonds": {"mechanism_searched": "The adatom binds one more Br, which may also stay bound to the terrace. The path ends at the adsorbed NiBr, if that has a minimum, and the desorption is then given only as an energy.", "bonds_to_form": ["Ni65–Br66"], "bonds_free_to_break_or_stay": ["Al64–Br66", "Ni50–Br66", "Ni56–Br66"]}, "outcome": "One saddle was found on the path. The step's largest rise is from the path's end to the products apart. At the path's end the new ligand is on 1 terrace atom.", "values": [{"quantity": "barrier", "definition": "The energy of the saddle less that of the surface before the step.", "eV": {"r²SCAN+rVV10": 0.08, "rev-vdW-DF2": 0.03, "RPBE": -0.02}, "agreement": "The slab's 2 methods with dispersion span 0.05 eV.", "zero_point_term_to_add_eV": {"r²SCAN+rVV10": -0.01}}, {"quantity": "reverse barrier", "definition": "The energy of the saddle less that of the path's end.", "eV": {"r²SCAN+rVV10": 0.42, "rev-vdW-DF2": 0.39, "RPBE": 0.46}, "agreement": "The slab's 2 methods with dispersion span 0.03 eV, or 7% of r²SCAN+rVV10's value.", "zero_point_term_to_add_eV": {"r²SCAN+rVV10": -0.01}}, {"quantity": "largest rise", "definition": "Each method's own largest rise from one state to a later one, between the reactants and the products, among the states that it calculated. In r²SCAN+rVV10 it's from the path's end to the products apart.", "eV": {"r²SCAN+rVV10": 3.54, "rev-vdW-DF2": 3.62, "RPBE": 2.72}, "agreement": "The slab's 2 methods with dispersion span 0.08 eV, or 2% of r²SCAN+rVV10's value.", "zero_point_term_to_add_eV": {"r²SCAN+rVV10": -0.03}}, {"quantity": "reaction energy", "definition": "The energy of the products apart less that of the surface before the step. It's negative where the step releases energy. The surface after was relaxed from this path's end, and may not be in its lowest form.", "eV": {"r²SCAN+rVV10": 3.2, "rev-vdW-DF2": 3.26, "RPBE": 2.23}, "agreement": "The slab's 2 methods with dispersion agree on the sign, and span 0.06 eV, or 2% of r²SCAN+rVV10's value. RPBE, without dispersion, has the same sign as r²SCAN+rVV10.", "zero_point_term_to_add_eV": {"r²SCAN+rVV10": -0.04}}, {"quantity": "reaction energy before anything leaves", "definition": "The energy of the path's end less that of the surface before the step. The path's end may not be the adsorbed product's lowest form.", "eV": {"r²SCAN+rVV10": -0.34, "rev-vdW-DF2": -0.36, "RPBE": -0.49}, "agreement": "The slab's 2 methods with dispersion agree on the sign, and span 0.02 eV, or 6% of r²SCAN+rVV10's value. RPBE, without dispersion, has the same sign as r²SCAN+rVV10.", "zero_point_term_to_add_eV": {"r²SCAN+rVV10": 0.0}}, {"quantity": "desorption energy of what leaves", "definition": "The energy of the products apart less that of the path's end. It includes the surface's relaxation afterwards, and no barrier to it was searched for. The path's end may not be the adsorbed product's lowest form.", "eV": {"r²SCAN+rVV10": 3.54, "rev-vdW-DF2": 3.62, "RPBE": 2.72}, "agreement": "The slab's 2 methods with dispersion agree on the sign, and span 0.08 eV, or 2% of r²SCAN+rVV10's value. RPBE, without dispersion, has the same sign as r²SCAN+rVV10.", "zero_point_term_to_add_eV": {"r²SCAN+rVV10": -0.03}}], "rate_constants": {"about": "log₁₀ of rates in s⁻¹ over one saddle at one site, by harmonic transition-state theory. Each takes its method's energies, and r²SCAN+rVV10's quantum vibrations of the atoms that the zero-point terms cover, with those under 50 cm⁻¹ raised to that. The spread is that of the methods with dispersion. It isn't the whole error, since tunnelling, other paths, anharmonic motion and the other atoms' entropy are left out. None is given where a barrier is too low for the theory, or from a molecule that the method binds by under 3kT. They haven't been checked against measurements, and aren't rates of growth or etching.", "tables": [{"of": "From the surface before the step over the saddle. The products lie above this saddle, so the whole step can be far slower.", "rates": [{"celsius": 25, "log10_per_second": {"r²SCAN+rVV10": 11.2, "rev-vdW-DF2": null, "RPBE": null}}, {"celsius": 250, "log10_per_second": {"r²SCAN+rVV10": 11.7, "rev-vdW-DF2": null, "RPBE": null}}, {"celsius": 600, "log10_per_second": {"r²SCAN+rVV10": 12.0, "rev-vdW-DF2": null, "RPBE": null}}]}, {"of": "Backwards from the path's end over the saddle.", "rates": [{"celsius": 25, "log10_per_second": {"r²SCAN+rVV10": 5.3, "rev-vdW-DF2": 5.7, "RPBE": 4.5}, "spread_in_decades": 0.4}, {"celsius": 250, "log10_per_second": {"r²SCAN+rVV10": 8.4, "rev-vdW-DF2": 8.6, "RPBE": 7.9}, "spread_in_decades": 0.2}, {"celsius": 600, "log10_per_second": {"r²SCAN+rVV10": 10.0, "rev-vdW-DF2": 10.1, "RPBE": 9.7}, "spread_in_decades": 0.1}]}]}, "notes": ["A separate search found no form of the adsorbed product that lies more than 0.05 eV below the path's end in r²SCAN+rVV10.", "rev-vdW-DF2's values are less sure, since the program warned of the leaving gas (changed orbitals, fractionally occupied shell)."], "states": {"about": "All of these are r²SCAN+rVV10's, unless a key names another method. An atom's number is its place in the cell, and a bonded neighbour is any atom within about 1.3 times the sum of the covalent radii, which at a saddle can be a mere contact. Energies count from the surface before the step, with any arriving gas far away. An imaginary wavenumber is from DFT's curvature along a direction that the optimiser's model gave, so its size is a lower limit. Atoms' moments are Hirshfeld's. Where a molecule has no bound empty level, its LUMO is a state of its box. A d band's centre is taken from 10 eV below the Fermi level to 5 eV above. The dipole is the whole cell's, and is positive where its positive end is on top.", "in_order": [{"state": "the surface before the step", "is": "a minimum", "energy_eV": 0.0, "lengths_Å": {"Ni65–Br66": 3.69, "Al64–Br66": 2.56, "Ni50–Br66": 2.54, "Ni56–Br66": 2.54}, "bonded_neighbours_Å": {"Ni50": "Al42 2.40, Al48 2.42, Al63 2.46, Al58 2.51, Al61 2.52, Al64 2.60, Br66 2.54", "Ni56": "Al46 2.40, Al48 2.42, Al59 2.46, Al62 2.51, Al61 2.53, Al64 2.60, Br66 2.54", "Al64": "Ni65 2.43, Ni49 2.50, Ni35 2.50, Ni33 2.50, Ni51 2.50, Ni56 2.60, Ni50 2.60, Br66 2.56, Al41 2.77, Al62 2.93, Al58 2.94, Al48 2.99", "Ni65": "Ni49 2.29, Ni51 2.30, Al57 2.37, Al64 2.43", "Br66": "Ni56 2.54, Ni50 2.54, Al64 2.56"}, "bader_charges_e": {"Ni50": -1.48, "Ni56": -1.48, "Al64": 1.88, "Ni65": -0.68, "Br66": -0.62}, "moments_muB": {"cell": 0.76, "Ni50": 0.01, "Ni56": 0.01, "Al64": -0.01, "Ni65": 0.39, "Br66": 0.0}, "work_function_eV": 4.49, "d_band_centres_from_the_fermi_level_eV": {"Ni50": -1.87, "Ni56": -1.87, "Ni65": -1.17}, "dipole_e_Å": 0.28}, {"state": "the path's start", "is": "a minimum", "energy_eV": 0.0, "lengths_Å": {"Ni65–Br66": 3.69, "Al64–Br66": 2.56, "Ni50–Br66": 2.55, "Ni56–Br66": 2.54}}, {"state": "the saddle", "is": "a saddle", "energy_eV": 0.08, "lengths_Å": {"Ni65–Br66": 3.11, "Al64–Br66": 2.51, "Ni50–Br66": 3.4, "Ni56–Br66": 2.59}, "angles_deg": {"Al64–Br66–Ni65": 49, "Ni50–Br66–Ni65": 90, "Ni56–Br66–Ni65": 104}, "imaginary_wavenumber_per_cm": 19, "bonded_neighbours_Å": {"Ni50": "Al42 2.34, Al48 2.38, Al63 2.43, Al58 2.47, Al61 2.52, Al64 2.56, Ni35 2.74, Ni34 2.78", "Ni56": "Al48 2.43, Al46 2.44, Al59 2.47, Al62 2.51, Al61 2.51, Al64 2.54, Br66 2.59", "Al64": "Ni65 2.41, Ni35 2.50, Ni33 2.51, Ni51 2.52, Ni56 2.54, Ni50 2.56, Ni49 2.57, Br66 2.51, Al41 2.79, Al58 2.89, Al48 2.94, Al62 3.00", "Ni65": "Ni49 2.29, Ni51 2.32, Al57 2.40, Al64 2.41", "Br66": "Al64 2.51, Ni56 2.59"}, "bader_charges_e": {"Ni50": -1.78, "Ni56": -1.45, "Al64": 1.91, "Ni65": -0.62, "Br66": -0.65}, "moments_muB": {"cell": 0.69, "Ni50": 0.01, "Ni56": 0.02, "Al64": -0.01, "Ni65": 0.36, "Br66": 0.0}, "work_function_eV": 4.67, "dipole_e_Å": 0.19}, {"state": "the path's end", "is": "a minimum", "energy_eV": -0.34, "lengths_Å": {"Ni65–Br66": 2.28, "Al64–Br66": 2.62, "Ni50–Br66": 3.95, "Ni56–Br66": 3.93}, "bonded_neighbours_Å": {"Ni50": "Al42 2.37, Al48 2.37, Al63 2.46, Al58 2.48, Al61 2.48, Al64 2.49, Ni35 2.74", "Ni56": "Al46 2.37, Al48 2.37, Al59 2.46, Al62 2.48, Al61 2.48, Al64 2.49, Ni33 2.75", "Al64": "Ni65 2.42, Ni56 2.49, Ni50 2.49, Ni49 2.61, Ni51 2.62, Ni33 2.62, Ni35 2.63, Br66 2.62, Al62 2.92, Al58 2.92, Al41 2.94, Al48 3.01", "Ni65": "Br66 2.28, Ni51 2.31, Ni49 2.31, Al64 2.42, Al57 2.42", "Br66": "Ni65 2.28, Al64 2.62"}, "bader_charges_e": {"Ni50": -1.84, "Ni56": -1.84, "Al64": 1.83, "Ni65": -0.55, "Br66": -0.59}, "work_function_eV": 5.03, "dipole_e_Å": 0.0}, {"state": "the surface after the step", "is": "a minimum", "bonded_neighbours_Å": {"Ni50": "Al42 2.38, Al48 2.38, Al63 2.48, Al58 2.48, Al61 2.48, Al64 2.48", "Ni56": "Al46 2.38, Al48 2.38, Al61 2.48, Al59 2.48, Al62 2.48, Al64 2.48", "Al64": "Ni56 2.48, Ni50 2.48, Ni51 2.48, Ni49 2.48, Ni33 2.56, Ni35 2.56, Al62 2.86, Al58 2.86, Al41 2.91, Al48 2.91"}, "bader_charges_e": {"Ni50": -1.81, "Ni56": -1.81, "Al64": 1.51}, "work_function_eV": 4.87, "dipole_e_Å": 0.08}, {"state": "the leaving gas", "is": "a molecule of NiBr", "lengths_Å": {"Ni65–Br66": 2.17}, "bonded_neighbours_Å": {"Ni65": "Br66 2.17", "Br66": "Ni65 2.17"}, "bader_charges_e": {"Ni65": 0.47, "Br66": -0.47}, "moments_muB": {"molecule": 1.0, "Ni65": 0.99}, "homo_lumo_gap_eV": {"r²SCAN+rVV10": 1.24}}]}, "structures": {"about": "Positions in Å of the reacting groups and the atoms that hold them, with the vacuum along +z. The minima and saddles are r²SCAN+rVV10's. The slab is periodic in its plane, so two bonded atoms may be printed a cell apart.", "the path's start": "Ni33 2.86 2.04 10.07; Ni34 5.70 -1.98 10.02; Ni35 5.71 2.04 10.07; Al42 7.14 0.01 10.05; Al46 1.43 0.01 10.05; Al48 4.29 0.03 10.03; Ni49 2.63 4.04 11.97; Ni50 5.71 0.01 11.99; Ni51 5.95 4.04 11.97; Ni56 2.86 0.00 11.98; Al57 4.29 6.05 12.14; Al58 7.22 2.01 12.11; Al59 1.45 -2.00 12.14; Al61 4.29 -2.08 12.07; Al62 1.36 2.01 12.11; Al63 7.12 -1.99 12.14; Al64 4.29 2.18 12.12; Ni65 4.29 4.15 13.55; Br66 4.28 0.49 14.04", "the saddle": "Ni33 2.86 2.05 10.08; Ni34 5.71 -1.99 10.00; Ni35 5.73 2.04 10.05; Al42 7.16 0.01 10.02; Al46 1.44 0.02 10.07; Al48 4.27 0.04 10.05; Ni49 2.63 4.06 11.92; Ni50 5.78 0.03 11.91; Ni51 5.94 4.06 11.98; Ni56 2.87 0.05 12.04; Al57 4.29 6.03 12.17; Al58 7.21 2.02 12.14; Al59 1.46 -1.97 12.14; Al61 4.30 -2.01 12.10; Al62 1.34 2.04 12.09; Al63 7.11 -1.99 12.15; Al64 4.33 2.13 12.11; Ni65 4.24 4.06 13.56; Br66 3.60 1.11 14.28", "the path's end": "Ni33 2.87 2.03 10.06; Ni34 5.71 -2.01 10.00; Ni35 5.70 2.03 10.06; Al42 7.15 0.00 10.02; Al46 1.43 0.00 10.02; Al48 4.29 0.01 10.03; Ni49 2.64 4.03 11.96; Ni50 5.72 0.01 11.92; Ni51 5.94 4.03 11.96; Ni56 2.85 0.01 11.92; Al57 4.29 6.03 12.17; Al58 7.20 1.99 12.13; Al59 1.46 -2.00 12.14; Al61 4.29 -2.00 12.13; Al62 1.37 1.99 12.12; Al63 7.11 -2.00 12.14; Al64 4.28 2.02 12.27; Ni65 4.29 4.06 13.58; Br66 4.26 2.19 14.88"}, "notes_on_the_results": {"doubts": ["Another form of this site took a further ligand with no barrier as DFT relaxed it, and ended 0.23 eV below the one that is used."]}, "run_times": ["search for an adatom's site with the learned potential PET-MAD and D3(BJ), 2 runs (66 atoms): 240 to 474 s each on 16 vCPUs (AMD EPYC, Intel Xeon).", "r²SCAN+rVV10 relaxation, with the learned potential PET-MAD choosing the steps, 8 runs (64 to 66 atoms): 74 to 1,473 s each on 16 vCPUs (Intel Xeon, Intel Xeon 6975P-C, Intel Xeon Platinum 8488C).", "r²SCAN+rVV10 single point, with a search for lower electronic states, 11 runs (64 to 66 atoms): 239 to 1,321 s each on 16 vCPUs (AMD EPYC, AMD EPYC 9R45, Intel Xeon, Intel Xeon 6975P-C).", "r²SCAN+rVV10 relaxations of a molecule in the DFT code, from several shapes and spins (2 atoms): 931 s on 8 vCPUs (AMD EPYC 9755).", "search for the step's paths with the learned potential PET-MAD and D3(BJ) (66 atoms): 242 s on 16 vCPUs (Intel Xeon).", "starts for a second search with the learned potential PET-MAD and D3(BJ) (66 atoms): 227 s on 8 vCPUs (AMD EPYC).", "searches for saddles and their ends with a learned potential, and not DFT (66 atoms): 8 s on one shared H100.", "single points on a second search's paths with the learned potential PET-MAD and D3(BJ) (66 atoms): 43 s on 4 vCPUs (AMD EPYC).", "r²SCAN+rVV10 search for saddles and their ends in the DFT code, with the learned potential PET-MAD choosing the steps (66 atoms): 5,140 s on 16 vCPUs (Intel Xeon).", "r²SCAN+rVV10 relaxation of a molecule in the DFT code, with the learned potential PET-MAD choosing the steps, 2 runs (2 atoms): 252 to 388 s each on 8 vCPUs (Intel Xeon).", "r²SCAN+rVV10 single point of a molecule in the DFT code, with a search for lower electronic states, 2 runs (2 atoms): 103 to 141 s each on 8 vCPUs (AMD EPYC 9755).", "rev-vdW-DF2 single point of a molecule in the DFT code, with a search for lower electronic states (2 atoms): 169 s on 8 vCPUs (AMD EPYC 9755).", "RPBE single point of a molecule in the DFT code, with a search for lower electronic states (2 atoms): 49 s on 8 vCPUs (AMD EPYC 9755).", "rev-vdW-DF2 single point, with a search for lower electronic states, 2 runs (66 atoms): 211 to 509 s each on 16 vCPUs (Intel Xeon).", "RPBE single point, with a search for lower electronic states, 2 runs (66 atoms): 281 to 406 s each on 16 vCPUs (AMD EPYC 9755, Intel Xeon).", "rev-vdW-DF2 single points on 3 structures in the DFT code, with a search for lower electronic states (66 atoms): 1,421 s on 16 vCPUs (Intel Xeon).", "RPBE single points on 3 structures in the DFT code, with a search for lower electronic states (66 atoms): 393 s on 16 vCPUs (AMD EPYC).", "r²SCAN+rVV10 force constants by finite differences in the DFT code, 4 runs (64 to 66 atoms): 1,693 to 6,511 s each on 16 vCPUs (Intel Xeon).", "r²SCAN+rVV10 force constants by finite differences in the DFT code (2 atoms): 168 s on 8 vCPUs (AMD EPYC 9755)."]}